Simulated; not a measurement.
{"formula": "BaPd(PO4)2", "space_group": "R-3", "property": "lattice thermal conductivity", "of": {"temperature_K": 300}, "method": {"name": "the phonons' Boltzmann equation with three-phonon, four-phonon and isotope scattering, and wave-like tunnelling between branches, on forces from r²SCAN", "program": "The DFT code, phono3py 4.13 and FourPhonon 1.3, with our own scripts for the force constants", "known_error": "In our test of r²SCAN near 300 K on 44 crystals that are bonded in three dimensions, it lay typically 13% above single crystals' measured values and 50% above polycrystals', and one in ten was off by a factor of 2."}, "notes": ["The crystal is taken as perfectly ordered, and any mixing of its elements on one kind of site, as in a solid solution, would usually lower the conductivity, and greatly if their masses differ widely.", "The conductivity is a mean over directions, for the perfect lattice as it is at 0 K, whether or not that survives to this temperature.", "The force constants were fitted to the forces in 118 randomly displaced supercells, with Born charges found by perturbation theory with r²SCAN.", "The strongest bonds set the cubic forces' share, which says little of a loosely held atom.", "The carriers' medians are weighted by the heat that each mode carries, and that of the free path needn't be the product of the other two. These medians follow whichever modes still carry the heat, so more scattering can raise them.", "Branches are counted from the lowest at each wavevector.", "The phonons' mesh has 729 wavevectors, and a listed mode's share of the heat is that of all its equivalent wavevectors together. The modes nearest Γ also stand for the longer waves that the mesh misses, so their shares, and those of the lowest frequencies, depend on the mesh.", "Tunnelling between branches is in the conductivity, and is left out of the shares of the heat and of the medians.", "An element's sites are numbered in the order in which the structure lists them.", "Wavevectors q are in the reciprocal axes of the conventional cell.", "The remaining notes are on the crystal's structure and ground state.", "In our tests on compounds of Rh, Ir, Pd, Pt or Au with oxygen or a halogen, the gap in r²SCAN was typically 30 to 50% narrower than HSE06's, which may itself be too wide."], "structure": {"cell": {"a": 4.775, "c": 23.017}, "sites": [["Ba", "3a", 0, 0, 0], ["Pd", "3b", 0, 0, 0.5], ["P", "6c", 0, 0, 0.2383], ["O", "6c", 0, 0, 0.3044], ["O", "18f", 0.0143, 0.3653, 0.8853]], "relaxed_in": "r²SCAN", "starting_structure": "a calculated one from the Alexandria database"}, "values": {"conductivity_W_per_m_K": 4.6, "conductivity_by_axis_W_per_m_K": {"a": 5.5, "b": 5.5, "c": 2.8}, "isotopically_pure_conductivity_W_per_m_K": 4.7, "conductivity_in_100_nm_grains_W_per_m_K": 3.3, "conductivity_by_axis_within_one_100_nm_grain_W_per_m_K": {"a": 4.1, "b": 4.1, "c": 1.9}, "frequency_below_which_heat_is_carried_in_100_nm_grains_cm-1": {"50%": 77, "90%": 261}, "percent_of_heat_by_the_lowest_three_branches_in_100_nm_grains": 57, "lattice_thermal_diffusivity_mm2_per_s": 2.1, "isochoric_heat_capacity_MJ_per_m3_K": 2.19, "heat_carriers": {"median_free_path_nm": 27, "median_speed_km_per_s": 2.7, "median_lifetime_ps": 8.2, "percent_of_heat_capacity_that_carries_half_the_heat": 1.1}, "frequency_below_which_heat_is_carried_cm-1": {"50%": 59, "90%": 220}, "percent_of_heat_by_frequency_cm-1": {"0 to 50": 35, "50 to 100": 38, "100 to 150": 12, "150 to 200": 4, "200 to 250": 3, "250 to 300": 3, "300 to 350": 1, "over 350": 4}, "percent_of_heat_by_branch": {"1": 20, "2": 25, "3": 23, "4": 5, "5": 5, "6": 6, "7 to 36": 15}, "modes_that_carry_the_most_heat": [{"branch": 2, "at": "q = (1/9, 0, 1/3)", "equivalent_wavevectors": 6, "frequency_cm-1": 29, "speed_km_per_s": 3.0, "lifetime_ps": 67, "percent_of_heat": 5.3}, {"branch": 3, "at": "q = (0, 1/9, 1/3)", "equivalent_wavevectors": 6, "frequency_cm-1": 52, "speed_km_per_s": 4.8, "lifetime_ps": 24, "percent_of_heat": 4.9}, {"branch": 3, "at": "q = (1/9, 0, 0)", "equivalent_wavevectors": 6, "frequency_cm-1": 53, "speed_km_per_s": 5.7, "lifetime_ps": 13, "percent_of_heat": 4.6}, {"branch": 2, "at": "q = (1/9, 0, 0)", "equivalent_wavevectors": 6, "frequency_cm-1": 32, "speed_km_per_s": 4.0, "lifetime_ps": 24, "percent_of_heat": 4.2}, {"branch": 1, "at": "q = (1/9, 0, 1/3)", "equivalent_wavevectors": 6, "frequency_cm-1": 25, "speed_km_per_s": 2.6, "lifetime_ps": 52, "percent_of_heat": 3.3}, {"branch": 1, "at": "q = (1/9, 0, 0)", "equivalent_wavevectors": 6, "frequency_cm-1": 29, "speed_km_per_s": 3.6, "lifetime_ps": 20, "percent_of_heat": 2.9}, {"branch": 3, "at": "q = (0, 0, 1/3)", "equivalent_wavevectors": 2, "frequency_cm-1": 19, "speed_km_per_s": 3.9, "lifetime_ps": 100, "percent_of_heat": 2.7}, {"branch": 3, "at": "q = (1/9, 0, 1/3)", "equivalent_wavevectors": 6, "frequency_cm-1": 63, "speed_km_per_s": 5.6, "lifetime_ps": 6.7, "percent_of_heat": 1.9}], "heat_capacity_weighted_anharmonic_linewidth_percent_of_frequency": 1.9, "cubic_forces_at_classical_thermal_displacements_percent_of_harmonic": 14, "four_phonon_percent_of_heat_carrying_phonons_scattering": 10, "tunnelling_percent_of_conductivity": 6}, "ground_state": {"method": "r²SCAN", "program": "dft", "energy_above_hull_meV_per_atom": 2, "magnetic_order": "none"}, "notes_on_the_results": {"notes": ["The conductivity would be 12% higher without four-phonon scattering, and 1% lower in the relaxation-time approximation.", "Our own correction for the longest sound waves, which phono3py's mesh samples poorly, gives 13% of the conductivity.", "The grains' walls are taken to scatter every phonon. The conductivity in grains includes 0.26 W/(m K) of tunnelling, which was calculated again with the walls' scattering added to the modes' widths. The values by axis within one grain include tunnelling.", "Tunnelling isn't calculated again for the mean values without four-phonon scattering and with one isotope of each element, but is held at 0.27 W/(m K).", "By the fitted force constants, the lowest optical mode at Γ is 89 cm⁻¹, moving the atoms mostly along c, with 68% of its kinetic energy on Ba, 16% on O (13% on O2) and 10% on Pd; and the lowest mode of the waves that double the cell, at q = (0, 1/2, 1), is 50 cm⁻¹, moving the atoms mostly along c, with 81% of its kinetic energy on Ba and 10% on O. A mode can be low because its atoms are heavy, so these shares needn't show which atom is held most loosely.", "A separate calculation of its harmonic spectrum, by frozen waves, found no imaginary mode at its own wavevectors."]}, "run_times": {"this_property": ["Drawing of randomly displaced supercells: 1 s on 4 vCPUs (Intel Xeon).", "r²SCAN single point, 54 runs: from 5 s to 23 s (both of those: 60 atoms, 6 k-points) on 16 vCPUs, summing to 8.5 min.", "r²SCAN single point, 68 runs: from 8 s (36 atoms, 6 k-points) to 19 s (48 atoms, 2×2×2 k-mesh) on 4 vCPUs (AMD EPYC), summing to 15 min.", "r²SCAN DFPT permittivity and Born charges with their ground state (12 atoms, 108 k-points, further k-points of its own for the field's response): 21 s on 16 vCPUs (AMD EPYC).", "phono3py and FourPhonon, phonon Boltzmann transport with three-phonon scattering and randomly sampled four-phonon processes, after a fit of force constants to given forces (12 atoms, 729 three-phonon q-points): 6.7 min on 16 vCPUs (AMD EPYC).", "Together these used 5.2 vCPU-hours."]}}